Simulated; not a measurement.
{"formula": "CuNb2S6", "space_group": "C2/m", "property": "electric field gradients and quadrupole couplings", "method": {"name": "r²SCAN+rVV10", "program": "dft", "known_error": "In our tests on 74 crystals, 83 quadrupole couplings of various elements lay typically 10% from the measured ones, and within 25% four times in five, though small ones can be far off."}, "notes": ["The gradients are for atoms at rest. Vzz is the tensor's principal value of largest size. A coupling is the size of eQVzz/h, for the isotope's tabulated quadrupole moment Q (Stone, IAEA, INDC(NDS)-0833, 2021). A site's number counts its element's sites in the structure's order."], "caution": "Some of these results are doubtful; see the notes after them.", "values": {"sites": {"Cu": {"Vzz_1e21_V_per_m2": -0.81, "asymmetry": 0.67, "Vzz_axis": "along b", "isotope": "63Cu", "quadrupole_coupling_size_MHz": 4.29, "highest_NQR_line_MHz": 2.3}, "Nb": {"Vzz_1e21_V_per_m2": -5.55, "asymmetry": 0.74, "isotope": "93Nb", "quadrupole_coupling_size_MHz": 43.0, "highest_NQR_line_MHz": 6.83}, "S1": {"Vzz_1e21_V_per_m2": 7.96, "asymmetry": 0.38, "isotope": "33S", "quadrupole_coupling_size_MHz": 13.4, "highest_NQR_line_MHz": 6.84}, "S2": {"Vzz_1e21_V_per_m2": 7.03, "asymmetry": 0.14, "isotope": "33S", "quadrupole_coupling_size_MHz": 11.8, "highest_NQR_line_MHz": 5.92}, "S3": {"Vzz_1e21_V_per_m2": 1.18, "asymmetry": 0.79, "isotope": "33S", "quadrupole_coupling_size_MHz": 1.98, "highest_NQR_line_MHz": 1.09}}}, "structure": {"cell": {"a": 11.957, "b": 3.289, "c": 10.007, "beta": 117.84}, "sites": [["Cu", "2a", 0, 0, 0], ["Nb", "4i", 0.3147, 0, 0.7085], ["S", "4i", 0.01, 0, 0.2299], ["S", "4i", 0.2135, 0, 0.1242], ["S", "4i", 0.3429, 0, 0.464]], "relaxed_in": "r²SCAN+rVV10", "starting_structure": "a calculated one from the Alexandria database"}, "ground_state": {"method": "r²SCAN+rVV10", "program": "dft", "energy_above_hull_meV_per_atom": 74, "magnetic_order": "none"}, "notes_on_the_results": {"notes": ["At Cu, a coarser mesh of k-points changes the gradient by 9%.", "By Löwdin's projections, Cu's d orbitals hold 9.54 electrons, and dxy + dx²−y² − (dxz + dyz)/2 − dz² is −0.30, with z along the axis of Vzz. These counts move charge from anions to cations, so they compare only between sites with like neighbours, and to about 0.03 electron. A positive imbalance makes Vzz more positive, but uneven p orbitals, which aren't counted, often outweigh it.", "At Nb, S1, S2 and S3, a coarser mesh of k-points may change the gradient by up to a quarter, or by 0.04 × 10²¹ V/m² where it is small."]}, "run_times": {"this_property": ["r²SCAN+rVV10 single point with electric field gradients, 2 runs (9 atoms): 31 s (1,152 k-points) and 44 s (2,541 k-points) on 16 vCPUs (Intel Xeon).", "r²SCAN+rVV10 single point (9 atoms, 525 k-points): 17 s on 16 vCPUs (Intel Xeon).", "Together these used 25 vCPU-minutes."]}}